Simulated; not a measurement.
{"series": "Core levels of the products of the adsorption of the hydrides of Si, P, S and Cl on bare monoclinic HfO₂(-111)", "what_changes": "the element", "about": "These values are gathered from the members' own records, and the series may have further members that aren't given here. A pair of members is compared in the methods that have both. The methods disagree on it if two put it in opposite orders, each by more than any stated margin, and it's otherwise too close to tell if one is within that margin. Signs are counted likewise. A percentage is null where the mean size is within the margin. Agreement between methods doesn't show that they're right.", "quantities": [{"quantity": "shift of the named atom's line from the free molecule's, in eV", "methods_and_checks": ["Plane-wave PAW DFT in VASP 6.6.1, as the difference of total energies with and without a core hole, corrected on a surface for the hole's periodic images. Each functional takes the same structure, which r²SCAN+rVV10 in our DFT code relaxed, mostly from a learned potential's proposal. Each element's binding energies are tied to one measured line, so the functionals' agreement on their size shows little, and it's their changes between members that test them. The runs have a frozen core, and on our test molecules r²SCAN's 2p shifts of Al, Si, P and S were on average 6 to 7% larger than all-electron PySCF's, by up to 0.6 eV, and some metals' were off by as large a share or more. A small shift whose initial- and final-state parts nearly cancel can be off by a larger one. A member with unlike atoms of an element gives the sort that its note names. Unless the quantity names an element, that atom can be of another element from one member to the next, as the one that binds comes first. Outside metals each face has its own zero, its vacuum level, so a change of binding energy between faces includes that of their potentials, and spectra wouldn't show it as it stands. Members can differ in their site and coverage, and their own records have the known errors."], "members": [{"member": "SiH4", "note": "2p3/2 of Si in SiH3, bonded to 3 H, and to O of the surface; counted from free SiH4's Si bonded to 4 H; its sort is unchecked against measurements", "r²SCAN": -1.26, "HSE06": -1.22, "PBEsol": -1.33}, {"member": "H2S", "note": "2p3/2 of S in SH, bonded to H, and to Hf of the surface; counted from free H2S's S bonded to 2 H; its sort is unchecked against measurements", "r²SCAN": -3.43, "HSE06": -3.42, "PBEsol": -3.35}, {"member": "HCl", "note": "2p3/2 of Cl, bonded to Hf of the surface; counted from free HCl's Cl bonded to H; its sort is unchecked against measurements", "r²SCAN": -3.98, "HSE06": -3.99, "PBEsol": -3.92}], "agreement": {"margin": 0.1, "all methods": {"on_each_member's_sign": {"agree": 3, "disagree": 0}, "on_each_pair's_order": {"agree": 3, "disagree": 0}}, "HSE06 against r²SCAN": {"on_each_member's_sign": {"agree": 3, "disagree": 0}, "on_each_pair's_order": {"agree": 3, "disagree": 0}, "mean_difference": 0.0133, "mean_absolute_difference_as_percent_of_the_mean_size": 0.7, "mean_absolute_difference_in_changes_between_members_as_percent_of_their_mean_size": 1.8}, "PBEsol against r²SCAN": {"on_each_member's_sign": {"agree": 3, "disagree": 0}, "on_each_pair's_order": {"agree": 3, "disagree": 0}, "mean_difference": 0.0233, "mean_absolute_difference_as_percent_of_the_mean_size": 2.4, "mean_absolute_difference_in_changes_between_members_as_percent_of_their_mean_size": 5.5}}}, {"quantity": "shift from the substrate's own line, of a surface atom that the species has changed, in eV", "methods_and_checks": ["Plane-wave PAW DFT in VASP 6.6.1, as the difference of total energies with and without a core hole, corrected on a surface for the hole's periodic images. Each functional takes the same structure, which r²SCAN+rVV10 in our DFT code relaxed, mostly from a learned potential's proposal. Each element's binding energies are tied to one measured line, so the functionals' agreement on their size shows little, and it's their changes between members that test them. The runs have a frozen core, and on our test molecules r²SCAN's 2p shifts of Al, Si, P and S were on average 6 to 7% larger than all-electron PySCF's, by up to 0.6 eV, and some metals' were off by as large a share or more. A small shift whose initial- and final-state parts nearly cancel can be off by a larger one. A member with unlike atoms of an element gives the sort that its note names. Unless the quantity names an element, that atom can be of another element from one member to the next, as the one that binds comes first. Outside metals each face has its own zero, its vacuum level, so a change of binding energy between faces includes that of their potentials, and spectra wouldn't show it as it stands. Members can differ in their site and coverage, and their own records have the known errors."], "members": [{"member": "SiH4", "note": "1s of surface O bonded to 2 Hf, and to Si of the species; its sort is unchecked against measurements", "r²SCAN": 0.44, "HSE06": 0.4, "PBEsol": 0.38}, {"member": "H2S", "note": "4f7/2 of surface Hf bonded to 6 O, and to S of the species; its sort is unchecked against measurements", "r²SCAN": -0.11, "HSE06": -0.11, "PBEsol": -0.1}, {"member": "HCl", "note": "4f7/2 of surface Hf bonded to 6 O, and to Cl of the species; its sort is unchecked against measurements", "r²SCAN": 0.11, "HSE06": 0.12, "PBEsol": 0.1}], "agreement": {"margin": 0.1, "all methods": {"on_each_member's_sign": {"agree": 1, "disagree": 0, "too_close_to_tell": 2}, "on_each_pair's_order": {"agree": 3, "disagree": 0}}, "HSE06 against r²SCAN": {"on_each_member's_sign": {"agree": 3, "disagree": 0}, "on_each_pair's_order": {"agree": 3, "disagree": 0}, "mean_difference": -0.01, "mean_absolute_difference_as_percent_of_the_mean_size": 7.6, "mean_absolute_difference_in_changes_between_members_as_percent_of_their_mean_size": 9.1}, "PBEsol against r²SCAN": {"on_each_member's_sign": {"agree": 1, "disagree": 0, "too_close_to_tell": 2}, "on_each_pair's_order": {"agree": 3, "disagree": 0}, "mean_difference": -0.02, "mean_absolute_difference_as_percent_of_the_mean_size": 12.1, "mean_absolute_difference_in_changes_between_members_as_percent_of_their_mean_size": 12.7}}}]}